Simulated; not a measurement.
{"formula": "V2B", "space_group": "I4/mcm", "property": "relaxed structure and formation energy", "method": {"name": "r²SCAN", "program": "dft", "known_error": "On alloys and other crystals with few anions or none in our tests, it missed measured formation enthalpies by 0.05 eV per atom and volumes by 1.5% on average. Its competing phases and elements may have used one too. Put on one zero, their energies agreed within 0.13 meV per atom in nine of ten, but about one magnetic run in fifty ended in another state."}, "notes": ["A learned potential took the relaxation's first steps, and DFT finished it. No distortion of lower symmetry was looked for, except any that an order of spins or orbitals brings, so the crystal may be unstable against one.", "The hull is built from a list of measured and predicted phases of these elements, in the same method. Most of those were relaxed by a learned potential and then loosely by DFT, which in a few left the potential's cell as it was.", "In our tests the cohesive energies of 22 transition metals missed by 0.4 eV per atom on average, and a compound carries its elements' errors in proportion.", "The states at the Fermi level are averaged over about 0.1 eV.", "The formation energy is relative to bcc V and α-rhombohedral B."], "structure": {"cell": {"a": 5.326, "c": 4.401}, "sites": [["V", "8h", 0.1646, 0.6646, 0], ["B", "4a", 0, 0, 0.25]], "relaxed_in": "r²SCAN", "before_relaxation": {"source": "a calculated one from the Alexandria database", "space_group": "I4/mcm", "cell": {"a": 5.34, "c": 4.424}, "sites": [["V", "8h", 0.1645, 0.6645, 0], ["B", "4a", 0, 0, 0.25]]}}, "values": {"formation_energy_eV_per_atom": -0.608, "energy_above_hull_meV_per_atom": 55, "cohesive_energy_eV_per_atom": 5.79, "band_gap_eV": 0.0, "states_at_fermi_level_per_eV_per_atom": 0.58, "unenhanced_sommerfeld_coefficient_mJ_per_K2_per_mol_of_atoms": 1.37, "density_g_per_cm3": 6.0, "volume_Å3_per_atom": 10.4, "magnetic_order": "none", "dimensions_of_bonding": 3, "is_polar": false, "nearest_neighbours_Å": {"B–B": 2.2, "V–B": 2.27}, "neighbours": {"V": "4 B at 2.27 Å and 11 V (1 at 2.48, 2 at 2.55 and 8 at 2.81 Å)", "B": "2 B at 2.20 Å and 8 V at 2.27 Å"}, "lowest_mixture_of_other_formulas": [{"formula": "V3B2", "space_group": "P4/mbm", "share_of_atoms": 0.833, "formation_energy_eV_per_atom": -0.796, "structure_is_from": "the Materials Project"}, {"formula": "V", "share_of_atoms": 0.167}], "energy_above_that_mixture_meV_per_atom": 55}, "notes_on_the_results": {"notes": ["Another structure of this formula, one built by analogy in space group Fddd, lies 6 meV per atom above the crystal.", "The relaxed crystal is itself among the listed phases, one built by analogy.", "No lower state came from starting with parallel or opposed spins."]}, "run_times": {"relaxation_and_ground_state": ["The learned potential PET-OMat, first guess at the structure, which DFT may not use (6 atoms): 8 s on 4 vCPUs (Intel Xeon).", "r²SCAN single point, 11 runs: from 5 s (6 atoms, 8×8×8 k-mesh, light settings) to 15 s (12 atoms, 256 k-points, spin-polarised, light settings) on 4 vCPUs (AMD EPYC), summing to 1.7 min.", "r²SCAN relaxation (6 atoms, 9×9×9 k-mesh, 7 steps): 12 s on 4 vCPUs (AMD EPYC).", "r²SCAN relaxation (6 atoms, 1,372 k-points, 4 steps): 6 s on 16 vCPUs (AMD EPYC).", "r²SCAN single point with band energies (6 atoms, 9×9×9 k-mesh, bands at 308 k-points): 11 s on 4 vCPUs (AMD EPYC).", "Together these used 11 vCPU-minutes."]}}